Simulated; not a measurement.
{"material": "Sn(100) on Al₂O₃(11−20) (corundum structure)", "family": "metal films on oxides and halides", "design": {"metal": "Sn(100)", "substrate": "Al2O3(11-20)"}, "interface": "Sn(100) on Al₂O₃(11−20) (corundum structure)", "metal_structure": "β-tin", "model": "A clean film on a clean face, at 0 K. It is strained to a common cell with at least six of its atoms to a layer, and never to a smaller one or a multiple of that, even where the two lattices match, so it usually meets the face at many different sites. The work of adhesion is the work to part them, or twice the metal's surface energy if that is less. The contact angle follows from it by the Young–Dupré equation.", "method": "r²SCAN+rVV10 with PAW at 450 eV, in the DFT code. The learned potential PET-MAD searched for the face's reconstruction and the film's placing, and DFT relaxed the lowest that it found, with the ceramic's lower half held and the film's outer layers rigid. There is no dipole correction. Each material's crystal and surface energy, and an insulator's band edges, were calculated once beforehand, and aren't among this design's timed runs.", "check_against_measurements": {"summary": "The work of adhesion was compared with published wetting, mostly read at second hand (Harding 1970, Ogino 1973, Li 1992, Gladkikh 2015, and others). Nearly all is of liquid drops, whose works were divided by 0.78, the median ratio of the liquids' measured tensions to the calculated surface energies. On 46 pairs, changes were 0.73 J/m² off, against 0.84 for predicting none, but changes of substrate alone were no better than predicting none, and Fe, Co and Ni on silica came out about 1 J/m² too low. So the least change is supported only for a change of metal. A single contact angle, fitted to all pairs, does better, at 0.60. Pairs that reacted in the laboratory were left out, though some are allowed here, such as Ti on MgO. The angle was not scored, and the height and the barrier are unchecked. Three pairs that were found later, on Y₂O₃ and BaTiO₃, were missed by 0.4 to 0.6 J/m², and leave those figures nearly as they are. Only 16 of the listed crystals were compared, so the rest are unchecked, as are films of Sb, Bi and compounds.", "properties": {"work of adhesion": {"bar": "missed, with an error in a change of 0.73 J/m² where at most 0.45 was allowed, and 73% of signs right where 80% were needed", "least_change_taken_as_resolved": "0.8 J/m²"}}, "failed": {"a work of adhesion's change between two substrates": "an error in a change of 0.68 J/m², against a bar of 0.45 and 0.60 for predicting no change"}}, "caution": "Some of these results are doubtful; see the notes after them.", "work_of_adhesion_J_per_m2": 0.59, "work_to_part_J_per_m2": 0.59, "work_to_part_before_sides_relax_J_per_m2": 1.03, "work_to_part_by_PET_MAD_J_per_m2": 0.23, "given_back_as_sides_relax_J_per_m2": {"film": 0.16, "ceramic": 0.28}, "contact_angle_degrees": 90, "metal_surface_energy_J_per_m2": 0.59, "ceramic_surface_energy_mean_of_both_faces_J_per_m2": 2.51, "first_layer_above_highest_ceramic_atom_angstrom": 2.54, "first_layer_to_nearest_ceramic_atom": {"Sn–O": {"least_angstrom": 2.24, "mean_angstrom": 3.11, "film_atoms": 12, "film_atoms_near_the_least": 3, "near_means_within_angstrom": 0.35}, "Sn–Al": {"least_angstrom": 2.79, "mean_angstrom": 3.64, "film_atoms": 12, "film_atoms_near_the_least": 2, "near_means_within_angstrom": 0.35}}, "in_the_top_angstrom_of_a_cell_of_the_bare_face": "3 O and 4 Al", "area_angstrom2": 106.8, "film_principal_strains": [0.022, -0.0595], "angle_as_laid_between_film_shortest_in_plane_bond_and_face_shortest_repeat_degrees": 22.0, "k_mesh": [3, 2, 1], "electron_barrier_with_HSE06_edges_eV": 2.98, "ceramic_HSE06_gap_on_its_mesh_eV": 8.16, "barrier_range_over_the_middle_atoms_eV": 0.38, "barrier_definition": "The bulk's HSE06 conduction edge, lined up on the electrostatic potential at the slab's middle atoms, less the slab's r²SCAN+rVV10 Fermi level. The range is the span of those atoms' line-ups. That span is between single sites of a thin, relaxed slab, and isn't the mean's error. In 173 test designs the innermost atoms alone moved the mean by at most about 0.25 eV.", "bulk_HSE06_and_r2SCAN_edges_seconds_on_16_CPUs": 27, "structure_relaxed_by_PET_MAD": {"cell_angstrom": [[-7.506, -5.094, 0.0], [5.945, -10.188, 0.0], [0.0, 0.0, 31.697]], "elements": ["O", "O", "O", "O", "O", "O", "O", "O", "O", "Al", "Al", "Al", "Al", "Al", "Al", "Al", "Al", "Al", "Al", "Al", "Al", "O", "O", "O", "O", "O", "O", "O", "O", "O", "O", "O", "O", "O", "O", "O", "O", "O", "O", "Al", "Al", "Al", "Al", "Al", "Al", "Al", "Al", "Al", "Al", "Al", "Al", "O", "O", "O", "O", "O", "O", "O", "O", "O", "O", "O", "O", "O", "O", "O", "O", "O", "O", "Al", "Al", "Al", "Al", "Al", "Al", "Al", "Al", "Al", "Al", "Al", "Al", "O", "O", "O", "O", "O", "O", "O", "O", "O", "O", "O", "O", "O", "O", "O", "O", "O", "O", "Al", "Al", "Al", "Al", "Al", "Al", "Al", "Al", "Al", "Al", "Al", "Al", "O", "O", "O", "O", "O", "O", "O", "O", "O", "Sn", "Sn", "Sn", "Sn", "Sn", "Sn", "Sn", "Sn", "Sn", "Sn", "Sn", "Sn", "Sn", "Sn", "Sn", "Sn", "Sn", "Sn", "Sn", "Sn", "Sn", "Sn", "Sn", "Sn", "Sn", "Sn", "Sn", "Sn", "Sn", "Sn", "Sn", "Sn", "Sn", "Sn", "Sn", "Sn", "Sn", "Sn", "Sn", "Sn", "Sn", "Sn", "Sn", "Sn", "Sn", "Sn", "Sn", "Sn"], "positions_angstrom": [[-2.789, -10.191, 5.5], [-2.269, -5.097, 5.5], [4.196, -10.191, 5.5], [-5.044, -8.379, 5.752], [-4.524, -3.286, 5.752], [1.941, -8.379, 5.752], [0.51, -1.809, 5.753], [-0.531, -11.997, 5.753], [-0.011, -6.903, 5.753], [-3.434, -8.861, 6.387], [-2.913, -3.767, 6.387], [3.552, -8.861, 6.387], [-1.623, -6.426, 6.388], [-1.103, -1.332, 6.388], [-2.144, -11.52, 6.388], [-5.259, -6.702, 6.476], [1.206, -11.796, 6.476], [1.727, -6.702, 6.476], [0.724, -3.488, 6.475], [-0.317, -13.676, 6.475], [0.204, -8.582, 6.475], [-1.558, -8.411, 7.044], [-1.038, -3.317, 7.044], [-2.079, -13.505, 7.044], [-3.499, -6.872, 7.046], [2.967, -11.966, 7.046], [3.487, -6.872, 7.046], [1.225, -5.094, 7.277], [-5.76, -5.094, 7.277], [0.705, -10.188, 7.277], [1.485, -2.548, 7.971], [0.444, -12.735, 7.971], [0.965, -7.641, 7.971], [-1.271, -5.855, 8.097], [-0.75, -0.761, 8.097], [-1.791, -10.949, 8.097], [-3.785, -9.427, 8.097], [-3.264, -4.333, 8.097], [3.201, -9.427, 8.097], [-6.594, -6.115, 8.82], [-0.129, -11.209, 8.82], [0.392, -6.115, 8.82], [2.059, -4.073, 8.821], [-4.927, -4.073, 8.821], [1.538, -9.167, 8.821], [-1.98, -9.124, 8.76], [-1.46, -4.03, 8.76], [5.006, -9.124, 8.76], [-3.076, -6.158, 8.76], [3.39, -11.252, 8.76], [-3.596, -11.252, 8.76], [0.235, -4.314, 9.521], [-0.806, -14.501, 9.521], [-0.285, -9.407, 9.521], [-4.77, -5.874, 9.521], [1.696, -10.968, 9.521], [2.216, -5.874, 9.521], [-2.527, -7.641, 9.713], [-2.007, -2.547, 9.713], [4.458, -7.641, 9.713], [-2.794, -10.195, 10.304], [-2.28, -5.096, 10.305], [4.191, -10.186, 10.291], [-5.028, -8.436, 10.497], [-4.504, -3.338, 10.511], [1.956, -8.428, 10.495], [0.499, -1.777, 10.48], [-0.529, -11.951, 10.505], [-0.024, -6.873, 10.48], [-3.36, -8.713, 11.227], [-2.818, -3.616, 11.234], [3.654, -8.687, 11.186], [-1.721, -6.599, 11.187], [-1.186, -1.498, 11.179], [-2.223, -11.68, 11.208], [-5.197, -6.619, 11.149], [1.274, -11.714, 11.149], [1.792, -6.6, 11.15], [0.675, -3.596, 11.2], [-0.352, -13.795, 11.198], [0.135, -8.67, 11.146], [-1.539, -8.435, 11.876], [-1.025, -3.304, 11.908], [-2.048, -13.489, 11.888], [-3.533, -6.902, 11.906], [2.934, -11.973, 11.9], [3.462, -6.877, 11.898], [1.212, -5.116, 12.031], [-5.758, -5.121, 12.026], [0.715, -10.19, 12.038], [1.44, -2.569, 12.738], [0.434, -12.752, 12.79], [0.955, -7.648, 12.737], [-1.32, -5.937, 12.894], [-0.793, -0.751, 12.896], [-1.821, -10.984, 12.963], [-3.729, -9.413, 13.04], [-3.174, -4.284, 13.075], [3.248, -9.372, 12.971], [-6.484, -6.022, 13.463], [-0.036, -11.148, 13.528], [0.457, -6.014, 13.454], [1.967, -4.013, 13.85], [-4.964, -4.027, 13.867], [1.448, -9.219, 13.514], [-1.89, -9.036, 13.538], [-1.403, -3.835, 13.605], [5.089, -9.011, 13.541], [-3.132, -6.246, 13.555], [3.321, -11.294, 13.527], [-3.725, -11.314, 13.559], [0.109, -4.436, 14.292], [-0.874, -14.604, 14.285], [-0.295, -9.471, 14.253], [-4.749, -5.835, 14.242], [1.726, -10.872, 14.253], [2.176, -5.837, 14.269], [-2.43, -7.626, 14.517], [-1.92, -2.398, 14.539], [4.46, -7.618, 14.509], [-7.743, -9.327, 17.662], [-5.107, -14.568, 17.498], [-5.499, -7.855, 16.349], [-2.805, -12.765, 16.727], [-11.29, -10.923, 17.663], [-7.928, -16.178, 17.467], [-6.935, -12.156, 17.449], [-9.509, -7.127, 16.787], [-4.242, -10.271, 17.549], [-7.156, -5.22, 17.453], [-9.653, -13.177, 16.686], [-12.184, -8.303, 16.629], [-8.321, -12.939, 20.068], [-11.381, -7.891, 19.786], [-5.808, -11.299, 20.356], [-8.87, -6.246, 20.257], [-3.252, -9.55, 20.247], [-6.308, -4.496, 20.363], [-9.378, -10.119, 20.316], [-6.388, -15.24, 20.35], [-6.82, -8.429, 20.336], [-3.851, -13.561, 20.185], [-11.903, -11.886, 20.337], [-8.902, -16.973, 20.181], [-8.67, -9.682, 23.263], [-5.697, -14.776, 23.263], [-6.167, -7.984, 23.263], [-3.195, -13.078, 23.263], [-11.172, -11.38, 23.263], [-8.199, -16.474, 23.263], [-6.558, -11.804, 23.263], [-9.53, -6.71, 23.263], [-4.056, -10.106, 23.263], [-7.028, -5.012, 23.263], [-9.06, -13.502, 23.263], [-12.032, -8.408, 23.263], [-8.434, -13.078, 26.197], [-11.407, -7.984, 26.197], [-5.932, -11.38, 26.197], [-8.905, -6.286, 26.197], [-3.43, -9.682, 26.197], [-6.402, -4.588, 26.197], [-9.295, -10.106, 26.197], [-6.323, -15.2, 26.197], [-6.793, -8.408, 26.197], [-3.82, -13.502, 26.197], [-11.797, -11.804, 26.197], [-8.825, -16.898, 26.197]]}, "structure_relaxed_by_DFT": {"cell_angstrom": [[-7.506, -5.094, 0.0], [5.945, -10.188, 0.0], [0.0, 0.0, 31.697]], "elements": ["O", "O", "O", "O", "O", "O", "O", "O", "O", "Al", "Al", "Al", "Al", "Al", "Al", "Al", "Al", "Al", "Al", "Al", "Al", "O", "O", "O", "O", "O", "O", "O", "O", "O", "O", "O", "O", "O", "O", "O", "O", "O", "O", "Al", "Al", "Al", "Al", "Al", "Al", "Al", "Al", "Al", "Al", "Al", "Al", "O", "O", "O", "O", "O", "O", "O", "O", "O", "O", "O", "O", "O", "O", "O", "O", "O", "O", "Al", "Al", "Al", "Al", "Al", "Al", "Al", "Al", "Al", "Al", "Al", "Al", "O", "O", "O", "O", "O", "O", "O", "O", "O", "O", "O", "O", "O", "O", "O", "O", "O", "O", "Al", "Al", "Al", "Al", "Al", "Al", "Al", "Al", "Al", "Al", "Al", "Al", "O", "O", "O", "O", "O", "O", "O", "O", "O", "Sn", "Sn", "Sn", "Sn", "Sn", "Sn", "Sn", "Sn", "Sn", "Sn", "Sn", "Sn", "Sn", "Sn", "Sn", "Sn", "Sn", "Sn", "Sn", "Sn", "Sn", "Sn", "Sn", "Sn", "Sn", "Sn", "Sn", "Sn", "Sn", "Sn", "Sn", "Sn", "Sn", "Sn", "Sn", "Sn", "Sn", "Sn", "Sn", "Sn", "Sn", "Sn", "Sn", "Sn", "Sn", "Sn", "Sn", "Sn"], "positions_angstrom": [[-2.789, -10.191, 5.5], [-2.269, -5.097, 5.5], [4.196, -10.191, 5.5], [-5.044, -8.379, 5.752], [-4.524, -3.286, 5.752], [1.941, -8.379, 5.752], [0.51, -1.809, 5.753], [-0.531, -11.997, 5.753], [-0.011, -6.903, 5.753], [-3.434, -8.861, 6.387], [-2.913, -3.767, 6.387], [3.552, -8.861, 6.387], [-1.623, -6.426, 6.388], [-1.103, -1.332, 6.388], [-2.144, -11.52, 6.388], [-5.259, -6.702, 6.476], [1.206, -11.796, 6.476], [1.727, -6.702, 6.476], [0.724, -3.488, 6.475], [-0.317, -13.676, 6.475], [0.204, -8.582, 6.475], [-1.558, -8.411, 7.044], [-1.038, -3.317, 7.044], [-2.079, -13.505, 7.044], [-3.499, -6.872, 7.046], [2.967, -11.966, 7.046], [3.487, -6.872, 7.046], [1.225, -5.094, 7.277], [-5.76, -5.094, 7.277], [0.705, -10.188, 7.277], [1.485, -2.548, 7.971], [0.444, -12.735, 7.971], [0.965, -7.641, 7.971], [-1.271, -5.855, 8.097], [-0.75, -0.761, 8.097], [-1.791, -10.949, 8.097], [-3.785, -9.427, 8.097], [-3.264, -4.333, 8.097], [3.201, -9.427, 8.097], [-6.594, -6.115, 8.82], [-0.129, -11.209, 8.82], [0.392, -6.115, 8.82], [2.059, -4.073, 8.821], [-4.927, -4.073, 8.821], [1.538, -9.167, 8.821], [-1.98, -9.124, 8.76], [-1.46, -4.03, 8.76], [5.006, -9.124, 8.76], [-3.076, -6.158, 8.76], [3.39, -11.252, 8.76], [-3.596, -11.252, 8.76], [0.235, -4.314, 9.521], [-0.806, -14.501, 9.521], [-0.285, -9.407, 9.521], [-4.77, -5.874, 9.521], [1.696, -10.968, 9.521], [2.216, -5.874, 9.521], [-2.527, -7.641, 9.713], [-2.007, -2.547, 9.713], [4.458, -7.641, 9.713], [-2.793, -10.195, 10.286], [-2.274, -5.095, 10.285], [4.194, -10.183, 10.276], [-5.028, -8.436, 10.477], [-4.501, -3.336, 10.49], [1.959, -8.426, 10.476], [0.494, -1.774, 10.461], [-0.536, -11.95, 10.483], [-0.028, -6.874, 10.461], [-3.363, -8.719, 11.233], [-2.814, -3.616, 11.238], [3.651, -8.689, 11.196], [-1.723, -6.601, 11.19], [-1.184, -1.488, 11.194], [-2.223, -11.675, 11.218], [-5.203, -6.618, 11.163], [1.268, -11.714, 11.164], [1.786, -6.603, 11.16], [0.674, -3.59, 11.2], [-0.35, -13.789, 11.205], [0.139, -8.669, 11.156], [-1.542, -8.435, 11.86], [-1.019, -3.292, 11.896], [-2.05, -13.482, 11.878], [-3.531, -6.9, 11.885], [2.939, -11.966, 11.885], [3.462, -6.874, 11.883], [1.201, -5.113, 12.017], [-5.761, -5.115, 12.019], [0.71, -10.186, 12.025], [1.456, -2.559, 12.69], [0.441, -12.738, 12.733], [0.959, -7.644, 12.697], [-1.321, -5.943, 12.877], [-0.784, -0.741, 12.885], [-1.817, -10.97, 12.948], [-3.743, -9.419, 12.998], [-3.168, -4.274, 13.021], [3.238, -9.382, 12.947], [-6.473, -6.024, 13.488], [-0.037, -11.15, 13.542], [0.444, -6.01, 13.458], [1.953, -4.001, 13.824], [-4.949, -4.012, 13.843], [1.443, -9.207, 13.527], [-1.894, -9.041, 13.528], [-1.41, -3.796, 13.609], [5.091, -9.013, 13.536], [-3.124, -6.246, 13.538], [3.314, -11.293, 13.532], [-3.738, -11.312, 13.553], [0.107, -4.416, 14.257], [-0.858, -14.582, 14.259], [-0.291, -9.45, 14.229], [-4.731, -5.819, 14.21], [1.711, -10.877, 14.23], [2.162, -5.824, 14.248], [-2.456, -7.637, 14.482], [-1.93, -2.382, 14.533], [4.447, -7.616, 14.471], [-7.877, -9.313, 17.581], [-5.212, -14.579, 17.359], [-5.636, -7.828, 16.305], [-2.854, -12.756, 16.696], [-11.243, -10.957, 17.521], [-7.893, -16.239, 17.329], [-6.949, -12.128, 17.349], [-9.57, -7.0, 16.89], [-4.282, -10.25, 17.39], [-7.023, -5.135, 17.334], [-9.634, -13.233, 16.637], [-12.153, -8.323, 16.522], [-8.272, -12.911, 19.981], [-11.353, -7.878, 19.871], [-5.749, -11.293, 20.247], [-8.832, -6.283, 20.041], [-3.249, -9.519, 20.073], [-6.299, -4.47, 20.228], [-9.416, -10.128, 20.192], [-6.415, -15.266, 20.234], [-6.857, -8.485, 20.243], [-3.884, -13.61, 20.021], [-11.945, -11.868, 20.208], [-8.94, -16.966, 20.06], [-8.659, -9.68, 23.144], [-5.687, -14.774, 23.144], [-6.157, -7.982, 23.144], [-3.184, -13.076, 23.144], [-11.161, -11.378, 23.144], [-8.189, -16.472, 23.144], [-6.547, -11.802, 23.144], [-9.519, -6.709, 23.144], [-4.045, -10.104, 23.144], [-7.017, -5.011, 23.144], [-9.049, -13.5, 23.144], [-12.022, -8.406, 23.144], [-8.424, -13.076, 26.078], [-11.396, -7.982, 26.078], [-5.922, -11.378, 26.078], [-8.894, -6.284, 26.078], [-3.419, -9.68, 26.078], [-6.392, -4.586, 26.078], [-9.284, -10.105, 26.078], [-6.312, -15.199, 26.078], [-6.782, -8.407, 26.078], [-3.81, -13.501, 26.078], [-11.786, -11.803, 26.078], [-8.814, -16.896, 26.078]]}, "notes_on_the_results": {"warnings": ["The first layer has been pulled out of shape. For 1 of its 12 Sn, the nearest atom of the film's other layers is 4.17 Å away, against 3.03 Å as it was laid. Parting the film just behind that layer wasn't calculated."]}, "run_times": ["search of a film's placings with PET-MAD (168 atoms): 110 s on 16 vCPUs (Intel Xeon).", "r²SCAN+rVV10 relaxation of a slab, 5 runs (48 to 168 atoms): 74 to 756 s each on 16 vCPUs (AMD EPYC).", "r²SCAN+rVV10 levels of a slab (168 atoms): 77 s on 16 vCPUs (AMD EPYC)."]}